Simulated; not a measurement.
{"formula": "Mg3Ni2Cu", "space_group": "Cmmm", "property": "relaxed structure and formation energy", "method": {"name": "r²SCAN", "program": "dft", "known_error": "On alloys and other crystals with few anions or none in our tests, it missed measured formation enthalpies by 0.05 eV per atom and volumes by 1.5% on average. Its competing phases and elements may have used any of our builds. Put on one zero, their energies agreed within 0.13 meV per atom in nine of ten, but about one magnetic run in fifty ended in another state."}, "notes": ["A learned potential took the relaxation's first steps, and DFT finished it. No distortion of lower symmetry was looked for, except any that an order of spins or orbitals brings, so the crystal may be unstable against one.", "The hull is built from a list of measured and predicted phases of these elements, in the same method. Most of those were relaxed by a learned potential and then loosely by DFT, which in a few left the potential's cell as it was.", "In our tests the cohesive energies of 22 transition metals missed by 0.4 eV per atom on average, and a compound carries its elements' errors in proportion.", "The states at the Fermi level are averaged over about 0.1 eV.", "A label such as Mg1 counts that element's sites, in the structure's order.", "The formation energy is relative to hcp Mg, ferromagnetic fcc Ni and fcc Cu.", "Our list of phases has no other structure of this formula, so none was compared."], "values": {"formation_energy_eV_per_atom": -0.069, "energy_above_hull_meV_per_atom": 67, "cohesive_energy_eV_per_atom": 3.12, "band_gap_eV": 0.0, "states_at_fermi_level_per_eV_per_atom": 0.45, "unenhanced_sommerfeld_coefficient_mJ_per_K2_per_mol_of_atoms": 1.05, "density_g_per_cm3": 4.95, "volume_Å3_per_atom": 14.18, "magnetic_order": "none", "dimensions_of_bonding": 3, "is_polar": false, "nearest_neighbours_Å": {"Mg–Ni": 2.61, "Mg–Cu": 2.64}, "neighbours": {"Mg1": "4 Ni at 2.61 Å, 4 Cu at 2.64 Å and 2 Mg at 2.98 Å", "Mg2": "6 Ni (2 at 2.62 and 4 at 2.64 Å), 2 Cu at 2.69 Å and 4 Mg (2 at 2.98 and 2 at 3.00 Å)", "Ni": "8 Mg (2 at 2.61, 2 at 2.62 and 4 at 2.64 Å), 2 Ni at 2.98 Å and 2 Cu at 3.06 Å", "Cu": "8 Mg (4 at 2.64 and 4 at 2.69 Å), 2 Cu at 2.98 Å and 4 Ni at 3.06 Å"}, "lowest_mixture_of_other_formulas": [{"formula": "Mg4NiCu", "space_group": "P6_222", "share_of_atoms": 0.5, "formation_energy_eV_per_atom": -0.113, "structure_is_from": "the Materials Project"}, {"formula": "MgNi2", "space_group": "P6_3/mmc", "share_of_atoms": 0.333, "formation_energy_eV_per_atom": -0.167, "structure_is_from": "the Materials Project"}, {"formula": "Mg2NiCu3", "space_group": "R-3m", "share_of_atoms": 0.167, "formation_energy_eV_per_atom": -0.137, "structure_is_from": "Alexandria"}], "energy_above_that_mixture_meV_per_atom": 67}, "structure": {"cell": {"a": 4.359, "b": 13.086, "c": 2.984}, "sites": [["Mg", "2a", 0, 0, 0], ["Mg", "4i", 0, 0.3289, 0], ["Ni", "4j", 0, 0.1639, 0.5], ["Cu", "2c", 0.5, 0, 0.5]], "relaxed_in": "r²SCAN", "before_relaxation": {"source": "a calculated one from the Alexandria database", "space_group": "Cmmm", "cell": {"a": 4.413, "b": 13.268, "c": 2.997}, "sites": [["Mg", "2a", 0, 0, 0], ["Mg", "4i", 0, 0.3283, 0], ["Ni", "4j", 0, 0.1634, 0.5], ["Cu", "2c", 0.5, 0, 0.5]]}}, "notes_on_the_results": {"notes": ["Weak moments appear on a coarse mesh of k-points, but not on the finest."]}, "run_times": {"relaxation_and_ground_state": ["The learned potential PET-OMat, first guess at the structure, which DFT may not use (6 atoms): 12 s on 4 vCPUs (AMD EPYC).", "r²SCAN single point, 15 runs: from 9 s (6 atoms, 96 k-points, spin-polarised) to 63 s (6 atoms, 1,080 k-points, spin-polarised) on 4 vCPUs (AMD EPYC), summing to 6.7 min.", "r²SCAN single point, 5 runs (12 atoms, spin-polarised): from 11 s (192 k-points, light settings) to 24 s (540 k-points) on 16 vCPUs (AMD EPYC), summing to 80 s.", "r²SCAN relaxation, 3 runs: from 11 s (6 atoms, 432 k-points, spin-polarised, 5 steps) to 45 s (12 atoms, 540 k-points, spin-polarised, 4 steps) on 16 vCPUs (AMD EPYC), summing to 68 s.", "r²SCAN single point with band energies (6 atoms, 486 k-points, bands at 406 k-points): 8 s on 16 vCPUs (AMD EPYC).", "Together these used 69 vCPU-minutes."]}}